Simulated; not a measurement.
{"formula": "Rb3Ac2PaTe6", "space_group": "C2/m", "property": "Bader charges", "method": {"name": "r²SCAN+rVV10, with Bader's analysis of the density", "program": "our DFT code", "known_error": "In our tests on over 100 crystals, our DFT code's and VASP's mean charges of an element differed by 0.01 e in the median, and by about 0.3 e at most, in perchlorates, where our DFT code's match a calculation with all the electrons."}, "notes": ["A Bader charge is not an oxidation state: in a salt it's usually smaller, and in an alloy it also counts how the atoms share the space.", "Our own script averages the atoms' charges, and gives any maximum of the density on a bond between two like atoms of a non-metal or metalloid to those atoms.", "Electrons between the atoms, as in an electride, count as an atom's unless the density has a maximum there.", "The values leave out spin–orbit coupling.", "The remaining notes are on the crystal's structure and ground state.", "Few compounds of Pa have been made, so a missing competing phase is likelier than usual.", "A partly filled 5f shell has several states in r²SCAN, and a calculation can end in one that is up to 0.1 eV per atom above the lowest, with another gap and another ranking of the magnetic orders. In our tests, r²SCAN's volumes for metals with moments on uranium, plutonium or americium ran from 6% too small to 15% too large.", "The ground state's moments on protactinium are the spins alone, without the orbital moments that spin–orbit coupling brings. The real moments on protactinium, and their order, may be quite different, and in many such metals they vanish.", "DFT can miss strong correlation in the 5f bands of protactinium, so the real states at the Fermi level may be quite different.", "r²SCAN+rVV10 can give a metal moments that are too large, or that the real one lacks, and can choose the wrong order."], "caution": "The crystal's structure or ground state is in some doubt; see the notes after the results.", "values": {"mean_charges_e": {"Rb": 0.78, "Ac": 1.89, "Pa": 1.85, "Te": -1.33}, "mean_basin_volumes_Å3": {"Rb": 30.3, "Ac": 28.0, "Pa": 25.4, "Te": 54.1}}, "structure": {"cell": {"a": 8.248, "b": 14.275, "c": 8.88, "beta": 108.03}, "sites": [["Rb", "2a", 0, 0, 0], ["Rb", "4g", 0, 0.3296, 0], ["Ac", "4h", 0, 0.1658, 0.5], ["Pa", "2d", 0, 0.5, 0.5], ["Te", "4i", 0.2522, 0, 0.7153], ["Te", "8j", 0.2313, 0.3395, 0.7137]], "relaxed_in": "r²SCAN+rVV10", "starting_structure": "a calculated one from the Alexandria database"}, "ground_state": {"method": "r²SCAN+rVV10", "program": "our DFT code", "energy_above_hull_meV_per_atom": 26, "magnetic_order": "antiferromagnetic", "kind_of_order_is_decided_in_this_method": false}, "notes_on_the_results": {"notes": ["The remaining notes are on the crystal's structure and ground state.", "The magnetic order is undecided, since the orders that were compared may have ended in different structures or states.", "In its magnetic order, a distortion shifts atoms by up to 0.01 Å, which is averaged out in the structure that is given."]}, "run_times": {"this_property": ["Our DFT code, r²SCAN+rVV10 single point with Bader charges, with its SCF unconverged (24 atoms, 96 k-points, spin-polarised): 44 min on 16 vCPUs (Intel Xeon).", "Our DFT code, r²SCAN+rVV10 single point with Bader charges (24 atoms, 96 k-points, spin-polarised): 27 min on 32 vCPUs (Intel Xeon).", "Together these used 26 vCPU-hours."]}}